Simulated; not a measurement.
{"formula": "YCo2Rh2B4", "space_group": "P4_2mc", "property": "Bader charges", "method": {"name": "r²SCAN, with Bader's analysis of the density", "program": "our DFT code", "known_error": "In our tests on over 100 crystals, our DFT code's and VASP's mean charges of an element differed by 0.01 e in the median, and by about 0.3 e at most, in perchlorates, where our DFT code's match a calculation with all the electrons."}, "notes": ["Sites are numbered by element in the order of the structure's list, and are given only where an element's atoms differ by 0.05 e or more.", "A Bader charge is not an oxidation state: in a salt it's usually smaller, and in an alloy it also counts how the atoms share the space.", "Our own script averages the atoms' charges, and gives any maximum of the density on a bond between two like atoms of a non-metal or metalloid to those atoms.", "Electrons between the atoms, as in an electride, count as an atom's unless the density has a maximum there.", "The remaining notes are on the crystal's structure and ground state.", "r²SCAN puts the magnetic metals Cr, Fe and Co too low in energy beside many of their compounds, so one that has been made can seem unstable, most of all where that element is among its competing phases.", "r²SCAN can give a metal moments that are too large, or that the real one lacks, and can choose the wrong order."], "caution": "The crystal's structure or ground state is in some doubt; see the notes after the results.", "values": {"mean_charges_e": {"Y": 1.81, "Co": 0.09, "Rh": -0.43, "B": -0.28}, "charges_of_unlike_sites_e": {"B1": -0.33, "B2": -0.23}, "mean_basin_volumes_Å3": {"Y": 13.0, "Co": 10.8, "Rh": 14.6, "B": 8.3}}, "structure": {"cell": {"a": 5.196, "c": 7.164}, "sites": [["Y", "2c", 0, 0.5, 0], ["Co", "4d", 0.2536, 0, 0.145], ["Rh", "4e", 0.2465, 0.5, 0.3674], ["B", "4d", 0.1642, 0, 0.851], ["B", "4e", 0.3162, 0.5, 0.6646]], "relaxed_in": "r²SCAN", "starting_structure": "a calculated one from the Materials Project"}, "ground_state": {"method": "r²SCAN", "program": "our DFT code", "energy_above_hull_meV_per_atom": 81, "magnetic_order": "antiferromagnetic"}, "notes_on_the_results": {"notes": ["The remaining notes are on the crystal's structure and ground state.", "In its magnetic order, a distortion shifts atoms by up to 0.03 Å, which is averaged out in the structure that is given."]}, "run_times": {"this_property": ["Our DFT code, r²SCAN single point with Bader charges (36 atoms, 256 k-points, spin-polarised): 3.8 min on 16 vCPUs (Intel Xeon)."]}}